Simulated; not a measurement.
{"title": "A matched pair for the selective deposition of Mo: MoCl₅, with aniline as the inhibitor, on oxidised Cu and on SiO₂", "precursor": "MoCl₅ [molybdenum pentachloride]", "inhibitor": "aniline", "co-reactant": "H₂ [hydrogen]", "series": ["Selective deposition: MoCl₅ [molybdenum pentachloride], after aniline, on two surfaces. The first is each member in turn, and the second is amorphous SiO₂ with 4.1 OH per nm²", "Selective deposition: MoCl₅ [molybdenum pentachloride], after each inhibitor, on two surfaces. The first is Cu₂O(100) with 5.6 bridging OH per nm² (a model of copper's native oxide), and the second is amorphous SiO₂ with 4.1 OH per nm²"], "method": "Plane-wave PAW DFT, on periodic slabs. Learned potentials quenched any glass and proposed the poses and paths, and r²SCAN+rVV10 refined the lowest, so it gives the structures, bond lengths and charges. The other functionals' energies are single points on those structures, with hybrids only where the slab has a gap. A lower pose or path may exist, and only a few sorts of first reaction were searched. On a layer those were up to three sorts at what is left of the surface, and one attack on the inhibitor.", "known_errors": "Such calculations failed our test of whether they predict a measured selectivity. A kinetic rule, which we fixed beforehand, turned their energies into a call of growth on one surface, on the other, or with no selectivity. It was right for 22 of 50 published cases (44%), where always saying “no selectivity” is right for 25. Of the 25 selective cases it got 6 and had 3 backwards, and it called 9 of the other 25 selective. Where all the functionals agreed it was right for 19 of 38. On 24 further cases it got 11, as does that same guess. This tests the slabs, the energies and that rule together, and says nothing of any one energy's accuracy. The simpler comparisons of rates that are given here weren't tested themselves, and neither they nor the methods' agreement should be read as a forecast of whether or where a film grows. Each surface is one small, ideal patch, which is taken to stay as it is. A rate is that of the most reactive site that was found, however scarce, so a face with few such sites can seem as reactive as one with many. Steps, grain boundaries, dirt, later reactions, the precursor's decomposition in the gas and the growth of nuclei are left out, so a ratio of first steps' rates isn't a film's selectivity. This method's transition states missed our check against measurements: r²SCAN+rVV10 put 18 of 19, mostly of small molecules on silicon and metals, lower against the gas than experiments do, and was off by 0.38 eV on average (76% of their mean size, or 3.7 decades in a rate at 250 °C), and rev-vdW-DF2 by 0.30 eV (59%). A second check judged r²SCAN+rVV10's mean errors by pass marks that we fixed beforehand. Its measurements are mostly of small molecules, and its desorptions mostly of weakly bound ones, near 200 K. The 55 free-energy barriers to desorption from metals were 22% off, mostly too high, which passes, but is no better than guessing one value for all (rev-vdW-DF2 was 30% off, mostly too low, and misses). Without Au and Ag r²SCAN+rVV10's error is 32%, which would miss. The 31 on bare oxides and graphite were 18% off, which passes (rev-vdW-DF2 was 29% off, and misses). The 20 prefactors of desorption were 1.5 decades off, mostly too high, which only just passes, but is no better than guessing one value for all. The 16 free-energy barriers to a first reaction on metals were 26% off, mostly too low, which misses (rev-vdW-DF2 was 26% off, mostly too low, and misses). The 14 free-energy barriers to a layer's decomposition on metals were 51% off, mostly too high, which misses, and is no better than guessing one value for all (rev-vdW-DF2 was 50% off, and misses). The worst was four times too high, in a perfect layer that left its fragments no free site, and 3 more layers gave no value. The 10 chances that a precursor reacts at a collision were 4.2 decades off, too high in 8, which misses, and is no better than guessing one value for all (rev-vdW-DF2 was 4.0 decades off, too high in 8, and misses). About half of those references are our estimates from the dose that saturates a face, whereas the calculation is for its best site. The 12 chances that H₂ or CH₄ reacts at a collision with a metal were 1.6 decades off, too high in 12, which passes (rev-vdW-DF2 was 1.0 decades off, too high in 10, and passes). The 43 full layers' densities were 27% off, which misses. On metals the outcome was right for 42 of 43 molecules that react on heating, and 18 of 27 that leave whole, which misses. Another 5 of its slowest cases hadn't ended. No rate was checked for a precursor of Mo, Ru or Hf, on a native oxide, or for any precursor on a layer. The SiO₂ slab isn't in its lowest form. The values here count from the slab as it was prepared, unless they say otherwise.", "definitions": "Energies are electronic ones, in eV, with no zero-point term. A binding energy, a top and a reaction energy count from the surface and the molecule apart, and are negative where they lie lower. A reaction's top is its highest saddle, or what stands in for one, and its products may lie higher still. Its barrier is that top above the whole molecule's bound state, as it's given. No barrier was searched between that state and the gas or a path's start, so the desorption barrier is taken as the binding's size. A reaction's values are those of the site where its path was followed, and its product may lie lower at another. A table of the fastest reaction's rates takes each method's own fastest at each temperature. But on a layer each reaction's way in from the gas was followed too, and gives the top where it's the harder step. A layer's loss counts from the intact layer, with any co-reactant apart. It's that of one of the better-held molecules, so a weaker one may go sooner, and the last ones later. A method that has no value for it is given r²SCAN+rVV10's in the fates. Those and the uptakes are a freshly dosed layer's, before any co-reactant. A star marks what is bound to the surface, and ·H a molecule or ligand that has taken up a hydrogen.", "rates": {"about": "Rates are by transition-state theory, from each named method's energies on r²SCAN+rVV10's structures, with a value for each temperature. The spread is the range of the methods' logarithms. rev-vdW-DF2 and optB88-vdW are close kin, so their agreement shows little. Gases are ideal, with their translation, rigid rotation, symmetry number and spin. Calculated vibrations are r²SCAN+rVV10's harmonic ones, of the whole molecule and of the surface's light atoms that it engages. A small imaginary one counts as real, and any under 50 cm⁻¹ is raised to that. Vibrations from the clean face are r²SCAN+rVV10's harmonic ones for the same sort of state without the inhibitor, so they leave out any entropy that crowding takes. Estimated vibrations come from a rule of ours, which turns a gas's rigid motions into soft vibrations and is fitted to calculated ones, so their prefactors are only typical ones. On 919 calculated states, most of them outside that fit, it misses the free energy's thermal part by 12% on average (about 13-fold in a rate at 280 °C), and by far more with bulky ligands, so it's shifted to match a like calculated state where there is one. Every site is taken to cover 0.2 nm², to match the calculated one, to ignore its neighbours and to trap each molecule that strikes it while it's empty. Desorption follows from that by detailed balance. “At once” marks a constant over kT/h, about 10¹³ s⁻¹, where this theory fails and no spread is given. A reaction's rate is how fast an unreacted site is converted for good, if that were its only reaction. A product can fall back until its by-product leaves, or until a further step uses it up, which is assumed to take a second. Only the time that a site spends unreacted is counted, so a rate can exceed that step's. A layer's group that leaves as a molecule counts as lost only once it's in the gas. The rate includes the wait for a molecule, so it can't exceed the collisions, and methods that all reach that limit may still differ on the barrier. Tunnelling, other conformers and a weakly bound molecule's free gliding are left out, so the spread isn't the whole error. These are single steps on an ideal face, and not rates of growth.", "celsius": [250, 400, 550], "pressures_Pa": {"precursor": 10, "inhibitor": 100, "co-reactant": 100}}, "surfaces": {"oxidised Cu": {"is": "Cu₂O(100) with 5.6 bridging OH per nm² (a model of copper's native oxide)", "note": "A real native oxide is disordered, can have Cu(II) at its top, and has the metal beneath it. This slab has none of those, and no Cu that lacks a bond.", "slab's_band_edges_from_the_vacuum_eV": {"r²SCAN+rVV10": {"highest_filled": -4.16, "lowest_empty": -3.0}, "HSE06-D3(BJ)": {"highest_filled": -4.9, "lowest_empty": -2.51}}}, "SiO₂": {"is": "amorphous SiO₂ with 4.1 OH per nm²", "note": "This is one patch of 1.5 nm² of one glass, whose sites differ from each other and from other patches'. It has strained small rings, and hollows about 5 Å deep.", "slab's_band_edges_from_the_vacuum_eV": {"r²SCAN+rVV10": {"highest_filled": -8.15, "lowest_empty": -1.93}, "HSE06-D3(BJ)": {"highest_filled": -9.09, "lowest_empty": -1.75}}}}, "precursor_on_the_clean_surfaces": {"oxidised Cu": {"cell": "1.43 nm², 120 atoms before the gas, 1×1 k-points and 540 eV", "doubts": ["Some of these results are doubtful; see the notes after them."], "whole_molecule": {"held_by": "1 bond between its Mo and the face's O, 1 bond between its Cl and the face's Cu and 2 hydrogen bonds between its Cl and the face's H", "shortest_distances_Å": {"its Mo to the face's O": 2.02, "its Cl to the face's Cu": 2.34, "its Cl to the face's H": 2.41}, "its_most_stretched_bond": "Mo–Cl, by 8%", "bader_charge_of_the_bound_molecule_e": -0.99, "binding_energy_eV": {"r²SCAN+rVV10": -2.88, "rev-vdW-DF2": -1.85, "optB88-vdW": -2.1, "HSE06-D3(BJ)": -2.59, "spread": "1.03 eV (36%)"}, "vibrations": "calculated", "desorption": {"log10_prefactor_per_second_at_400_C": 17.3, "log10_rate_constant_per_second": {"r²SCAN+rVV10": [-9.3, -3.3, 0.4], "rev-vdW-DF2": [0.6, 4.4, 6.7], "optB88-vdW": [-1.7, 2.5, 5.2], "HSE06-D3(BJ)": [-6.5, -1.2, 2.1], "spread": [9.9, 7.7, 6.3]}}}, "fastest_reaction_by_r²SCAN+rVV10_at_400_C": {"equation": "O–H* + MoCl₅ → O–MoCl₄* + HCl", "sort": "exchange of its Cl with the face's O–H", "lengths_at_its_top_Å": {"O–H, parting": 1.51, "H–Cl, forming": 1.38, "Mo–O, forming": 1.98}, "reaction_energy_with_the_by_product_in_the_gas_eV": {"r²SCAN+rVV10": -2.29, "rev-vdW-DF2": -1.66, "optB88-vdW": -1.86, "HSE06-D3(BJ)": -2.23, "spread": "0.63 eV (28%)"}, "desorption_barrier_of_the_by_product_eV": {"r²SCAN+rVV10": 0.49, "rev-vdW-DF2": 0.36, "HSE06-D3(BJ)": 0.43}, "vibrations": "calculated", "log10_prefactor_per_second_at_400_C": 13.6, "notes_on_the_results": {"doubts": ["A path with a saddle 0.15 eV lower was passed over, for its poorer product or its other stages."]}}, "other_reactions": [{"equation": "MoCl₅ → MoCl₄* + Cl*", "doubts": ["Some of these results are doubtful; see the notes after them."], "notes_on_the_results": {"doubts": ["At 400 °C its product mostly falls back.", "Another proposed path, which might be lower, came to nothing in DFT.", "The total spin changes on its way, and that crossing wasn't calculated.", "Its product is only a shoulder just past the saddle, and no settled form of it was found."]}}], "notes_on_the_results": {"doubts": ["The face has rearranged under the bound molecule, in that 1 of its Cu–O bonds parted. The binding includes that, and no barrier to it was searched for.", "In r²SCAN+rVV10 both the bound molecule and the face have gained spin, so an electron has probably moved between them, and the binding includes that."]}}, "SiO₂": {"whole_molecule": {"held_by": "1 bond between its Mo and the face's O and 1 hydrogen bond between its Cl and the face's H", "shortest_distances_Å": {"its Mo to the face's O": 2.28, "its Cl to the face's H": 2.11}, "bader_charge_of_the_bound_molecule_e": -0.04, "binding_energy_eV": {"r²SCAN+rVV10": -1.08, "rev-vdW-DF2": -0.9, "optB88-vdW": -1.18, "HSE06-D3(BJ)": -1.15, "spread": "0.28 eV (26%)"}, "vibrations": "calculated", "desorption": {"log10_prefactor_per_second_at_400_C": 17.6, "log10_rate_constant_per_second": {"r²SCAN+rVV10": [8.3, 10.4, 11.7], "rev-vdW-DF2": [10.0, 11.7, 12.8], "optB88-vdW": [7.4, 9.7, 11.1], "HSE06-D3(BJ)": [7.6, 9.9, 11.3], "spread": [2.6, 2.0, 1.7]}}}, "fastest_reaction_by_r²SCAN+rVV10_at_400_C": {"equation": "O–H* + MoCl₅ → O–MoCl₄* + HCl", "doubts": ["Some of these results are doubtful; see the notes after them."], "sort": "exchange of its Cl with the face's O–H", "lengths_at_its_top_Å": {"O–H, parting": 1.83, "H–Cl, forming": 1.31, "Mo–O, forming": 1.96}, "reaction_energy_with_the_by_product_in_the_gas_eV": {"r²SCAN+rVV10": -0.2, "rev-vdW-DF2": -0.15, "optB88-vdW": -0.4, "HSE06-D3(BJ)": -0.35, "spread": "0.25 eV (125%)"}, "the_same_with_the_product_settled_to_a_lower_form_which_the_rates_do_not_use_eV": {"r²SCAN+rVV10": -0.67, "rev-vdW-DF2": -0.5, "optB88-vdW": -0.65, "HSE06-D3(BJ)": -0.72, "spread": "0.22 eV (33%)"}, "desorption_barrier_of_the_by_product_eV": {"r²SCAN+rVV10": 0.34, "rev-vdW-DF2": 0.31, "optB88-vdW": 0.4, "HSE06-D3(BJ)": 0.37, "spread": "0.09 eV (26%)"}, "vibrations": "calculated", "log10_prefactor_per_second_at_400_C": 13.3, "notes_on_the_results": {"doubts": ["Another proposed path, which might be lower, came to nothing in DFT."]}}, "other_reactions": [{"equation": "MoCl₅ → MoCl₄* + Cl*", "no_result": "DFT followed it, but its top, its product or its rate was unsound, so its values are left out. As calculated it wasn't clearly faster than those that are given, though it might be."}]}}, "inhibitor_on_the_clean_surfaces": {"oxidised Cu": {"cell": "1.43 nm², 120 atoms before the gas, 1×1 k-points and 540 eV", "whole_molecule": {"held_by": "1 hydrogen bond between its N and the face's H and 1 hydrogen bond between its H and the face's O", "shortest_distances_Å": {"its N to the face's H": 1.93, "its H to the face's O": 2.15}, "bader_charge_of_the_bound_molecule_e": 0.03, "binding_energy_eV": {"r²SCAN+rVV10": -0.91, "rev-vdW-DF2": -0.76, "optB88-vdW": -0.91, "HSE06-D3(BJ)": -0.97, "spread": "0.21 eV (23%)"}, "vibrations": "calculated", "desorption": {"log10_prefactor_per_second_at_400_C": 17.2, "log10_rate_constant_per_second": {"r²SCAN+rVV10": [9.7, 11.4, 12.4], "rev-vdW-DF2": [11.1, 12.5, "at once"], "optB88-vdW": [9.7, 11.4, 12.4], "HSE06-D3(BJ)": [9.1, 11.0, 12.1], "spread": [2.0, 1.5, null]}}}, "fastest_reaction_by_r²SCAN+rVV10_at_400_C": {"equation": "OH* + aniline → NHPh* + H₂O", "sort": "condensation of its N–H with the face's O–H group", "lengths_at_its_top_Å": {"N–H, parting": 1.35, "H–O, forming": 1.15, "Cu–N, forming": 1.93}, "desorption_barrier_of_the_by_product_eV": {"r²SCAN+rVV10": 0.61, "rev-vdW-DF2": 0.49, "optB88-vdW": 0.53, "HSE06-D3(BJ)": 0.52, "spread": "0.12 eV (20%)"}, "vibrations": "calculated", "log10_prefactor_per_second_at_400_C": 12.3}, "other_reactions": [{"equation": "aniline → NHPh* + H*, by N–H scission", "r²SCAN+rVV10": {"reaction_energy_eV": -0.92}, "notes_on_the_results": {"doubts": ["At 400 °C its product mostly falls back."]}}]}, "SiO₂": {"whole_molecule": {"held_by": "1 hydrogen bond between its N and the face's H", "shortest_distances_Å": {"its N to the face's H": 1.73}, "bader_charge_of_the_bound_molecule_e": 0.11, "binding_energy_eV": {"r²SCAN+rVV10": -1.13, "rev-vdW-DF2": -1.03, "optB88-vdW": -1.3, "HSE06-D3(BJ)": -1.16, "ωB97M-V": -1.17, "spread": "0.27 eV (24%)"}, "vibrations": "calculated", "desorption": {"log10_prefactor_per_second_at_400_C": 17.1, "log10_rate_constant_per_second": {"r²SCAN+rVV10": [7.5, 9.6, 11.0], "rev-vdW-DF2": [8.5, 10.4, 11.6], "optB88-vdW": [5.8, 8.4, 9.9], "HSE06-D3(BJ)": [7.2, 9.4, 10.8], "ωB97M-V": [7.1, 9.4, 10.8], "spread": [2.7, 2.0, 1.7]}}}, "fastest_reaction_by_r²SCAN+rVV10_at_400_C": {"equation": "OH* + aniline → NHPh* + H₂O", "doubts": ["Some of these results are doubtful; see the notes after them."], "sort": "condensation of its N–H with the face's O–H group", "lengths_at_its_top_Å": {"N–H, parting": 1.34, "O–H, parting": 1.34, "Si–N, forming": 1.85, "H–O, forming": 1.18}, "desorption_barrier_of_the_by_product_eV": {"r²SCAN+rVV10": 0.5, "rev-vdW-DF2": 0.38, "optB88-vdW": 0.46, "HSE06-D3(BJ)": 0.39, "ωB97M-V": 0.47, "spread": "0.12 eV (24%)"}, "vibrations": "calculated", "log10_prefactor_per_second_at_400_C": 11.8, "notes_on_the_results": {"doubts": ["An approximate top stands in for its transition state, so its rate is rough.", "Its top is a saddle that a separate search of ours found, and wasn't converged again here."]}}, "other_reactions": [{"equation": "aniline → NHPh* + H*, by N–H scission, opening one of the face's Si–O bonds", "r²SCAN+rVV10": {"reaction_energy_eV": -0.46}, "notes_on_the_results": {"doubts": ["At 400 °C its product mostly falls back."]}}]}}, "inhibitor_layers": {"oxidised Cu": {"form": "a layer of C₆H₆N from aniline, held by N–Cu bonds, in place of some of the face's OH (aniline + OH* → C₆H₆N* + H₂O)", "molecules_in_the_cell": 6, "molecules_per_nm2": 4.2, "height_Å": 4.6, "bonds_to_the_face": {"N–Cu": {"for_each_molecule": 2.0, "mean_Å": 1.89}}, "share_of_the_face_hidden_from_above": 0.95, "widest_opening_from_above_Å": 1.1, "widest_opening_with_one_missing_Å": 2.6, "face's_protons_left_in_the_cell": {"O–H": 2}, "energy_of_adding_the_first_eV": {"r²SCAN+rVV10": -0.31, "rev-vdW-DF2": -0.23, "optB88-vdW": -0.31, "HSE06-D3(BJ)": -0.48, "spread": "0.25 eV (81%)"}, "loss_by_heat": {"equation": "C₆H₆N* + H* → aniline", "doubts": ["The step C₆H₆N* + H* → aniline uses up a cell's 2 remaining acidic H, so by itself it can take at most 2 of its 6 molecules, and only thins the layer.", "Some of these results are doubtful; see the notes after them."], "note": "In r²SCAN+rVV10 its top is crossed far faster than this, and the rate is set by the escape of what leaves.", "reaction_energy_with_the_by_product_adsorbed_eV": {"r²SCAN+rVV10": 1.37, "rev-vdW-DF2": 1.28, "optB88-vdW": 1.32, "HSE06-D3(BJ)": 2.01, "spread": "0.73 eV (53%)"}, "reaction_energy_with_the_by_product_in_the_gas_eV": {"r²SCAN+rVV10": 3.2, "rev-vdW-DF2": 2.89, "optB88-vdW": 3.17, "HSE06-D3(BJ)": 4.08, "spread": "1.19 eV (37%)"}, "vibrations": "calculated", "log10_rate_per_molecule_per_second": {"r²SCAN+rVV10": [-11.4, -4.8, -0.6], "rev-vdW-DF2": [-8.5, -2.5, 1.3], "optB88-vdW": [-11.1, -4.5, -0.4], "HSE06-D3(BJ)": [-19.9, -11.4, -6.0], "spread": [11.4, 8.9, 7.3]}, "notes_on_the_results": {"doubts": ["A stretch of its way has no located saddle, and a higher one may lie there."]}}, "loss_by_H₂": {"equation": "C₆H₆N* + H₂ → aniline + H*", "doubts": ["Some of these results are doubtful; see the notes after them."], "reaction_energy_with_the_by_product_in_the_gas_eV": {"r²SCAN+rVV10": 0.62, "rev-vdW-DF2": 0.53, "optB88-vdW": 0.8, "HSE06-D3(BJ)": 0.71, "spread": "0.27 eV (44%)"}, "vibrations": "calculated", "log10_rate_per_molecule_per_second": {"r²SCAN+rVV10": [-10.9, -7.5, -5.3], "rev-vdW-DF2": [-10.6, -7.2, -5.1], "optB88-vdW": [-10.8, -7.5, -5.3], "HSE06-D3(BJ)": [-11.7, -8.1, -5.8], "spread": [1.1, 0.9, 0.7]}, "notes_on_the_results": {"doubts": ["Another proposed path, which might be lower, came to nothing in DFT.", "A stretch of its way has no located saddle, and a higher one may lie there.", "This is of H₂'s binding. No bound state of the whole molecule was found."]}}}, "SiO₂": {"form": "a layer of C₆H₆N from aniline, held by N–Si bonds, in place of some of the face's OH (aniline + OH* → C₆H₆N* + H₂O)", "molecules_in_the_cell": 5, "molecules_per_nm2": 3.4, "height_Å": 3.9, "bonds_to_the_face": {"N–Si": {"mean_Å": 1.7}}, "hydrogen_bonds": {"the face's O–H to its N": {"for_each_molecule": 0.2, "mean_Å": 1.78}, "its N–H to the face's O": {"for_each_molecule": 0.2, "mean_Å": 2.17}}, "share_of_the_face_hidden_from_above": 0.81, "widest_opening_from_above_Å": 3.2, "widest_opening_with_one_missing_Å": 4.3, "energy_of_adding_the_first_eV": {"r²SCAN+rVV10": 0.11, "rev-vdW-DF2": 0.12, "optB88-vdW": -0.07, "HSE06-D3(BJ)": -0.05, "ωB97M-V": 0.0, "spread": "0.19 eV (173%)"}, "notes_on_the_results": {"doubts": ["By r²SCAN+rVV10 this form wouldn't be taken up in 100 s at 100 Pa and then stay for a second, between 100 and 300 °C, so the layer may not form.", "At 200 °C, with the inhibitor at 100 Pa and what it gives off at 0.1 Pa, this layer's free energy is about 0.4 eV a cell above that of a layer of 1 molecule, by r²SCAN+rVV10 and a lone molecule's thermal terms. So it would fill only with more of the inhibitor, or less of that gas."]}}}, "precursor_on_a_full_layer": {"oxidised Cu": {"cell": "1.43 nm², with 186 atoms in the slab and its layer, 1×1 k-points and a cutoff of 540 eV", "doubts": ["Some of these results are doubtful; see the notes after them."], "not_searched": ["The clean face's reaction MoCl₅ → MoCl₄* + Cl* wasn't searched here."], "whole_molecule": {"held_by": "the charge that it has traded with the surface, with no bond or hydrogen bond, going by distances", "shortest_distances_Å": {"its Cl to an inhibitor's H": 2.72}, "height_of_its_Mo_above_the_undisturbed_layer's_highest_heavy_atom_Å": 2.3, "bader_charge_of_the_bound_molecule_e": -0.52, "binding_energy_eV": {"r²SCAN+rVV10": -0.98, "rev-vdW-DF2": -0.75, "optB88-vdW": -0.99, "HSE06-D3(BJ)": -0.8, "spread": "0.24 eV (24%)"}, "vibrations": "estimated", "desorption": {"log10_prefactor_per_second_at_400_C": 16.5, "log10_rate_constant_per_second": {"r²SCAN+rVV10": [8.5, 10.3, 11.4], "rev-vdW-DF2": [10.7, 12.0, 12.8], "optB88-vdW": [8.4, 10.2, 11.4], "HSE06-D3(BJ)": [10.3, 11.7, 12.5], "spread": [2.3, 1.8, 1.4]}}}, "other_reactions": [{"equation": "O–H* + MoCl₅ → O–MoCl₄* + HCl", "doubts": ["Some of these results are doubtful; see the notes after them."], "notes_on_the_results": {"doubts": ["Other bonds changed too, or an inhibitor was pushed up, and the energies include that."]}}], "notes_on_the_results": {"doubts": ["The bound precursor is partly or wholly an ion, with no bond to the face or the layer. Such ions repel, so this binding holds only for about one to a cell, and doesn't show that they would fill the sites."]}}, "SiO₂": "It wasn't calculated, since this layer isn't shown to stay at any of these temperatures, by any of the methods."}, "precursor_on_a_layer_with_one_molecule_missing": {"oxidised Cu": {"cell": "1.43 nm², with 175 atoms in the slab and its layer, 1×1 k-points and a cutoff of 540 eV", "doubts": ["Some of these results are doubtful; see the notes after them."], "not_searched": ["The clean face's reaction MoCl₅ → MoCl₄* + Cl* wasn't searched here."], "whole_molecule": {"held_by": "the charge that it has traded with the surface, with hydrogen bonding of its Cl to the face's H and hydrogen bonding of its Cl to an inhibitor's H", "shortest_distances_Å": {"its Cl to an inhibitor's H": 2.49, "its Cl to the face's H": 2.2}, "height_of_its_Mo_above_the_undisturbed_layer's_highest_heavy_atom_Å": -0.9, "bader_charge_of_the_bound_molecule_e": -0.89, "binding_energy_eV": {"r²SCAN+rVV10": -2.0, "rev-vdW-DF2": -1.41, "optB88-vdW": -1.78, "HSE06-D3(BJ)": -1.96, "spread": "0.59 eV (30%)"}, "vibrations": "estimated", "desorption": {"log10_prefactor_per_second_at_400_C": 16.2, "log10_rate_constant_per_second": {"r²SCAN+rVV10": [-1.7, 2.3, 4.9], "rev-vdW-DF2": [4.0, 6.8, 8.5], "optB88-vdW": [0.4, 4.0, 6.2], "HSE06-D3(BJ)": [-1.2, 2.7, 5.1], "spread": [5.7, 4.5, 3.6]}}}, "fastest_reaction_by_r²SCAN+rVV10_at_400_C": {"equation": "O–H* + MoCl₅ → O–MoCl₄* + HCl", "doubts": ["Some of these results are doubtful; see the notes after them."], "sort": "exchange of its Cl with the face's O–H", "lengths_at_its_top_Å": {"O–H, parting": 1.72, "H–Cl, forming": 1.34, "Mo–O, forming": 1.96}, "reaction_energy_with_the_by_product_in_the_gas_eV": {"r²SCAN+rVV10": -1.02, "rev-vdW-DF2": -0.46, "optB88-vdW": -0.7, "HSE06-D3(BJ)": -1.0, "spread": "0.56 eV (55%)"}, "vibrations": "calculated and from the clean face and estimated", "log10_prefactor_per_second_at_400_C": 11.7, "notes_on_the_results": {"doubts": ["Its saddle wasn't followed down to the reactants and the products.", "In DFT its products didn't keep the equation's bonds while they lay together on the surface, so only their energy apart is given."]}}, "note_on_the_rates": "They take the molecule to wait as the bound ion, whose coverage isn't known. An empty site's rate, which is an upper limit, has a log10 of 4.1 at 400 °C in r²SCAN+rVV10.", "notes_on_the_results": {"doubts": ["The bound precursor is partly or wholly an ion, with no bond to the face or the layer. Such ions repel, so this binding holds only for about one to a cell, and doesn't show that they would fill the sites.", "D3's coefficients for Mo switch near these structures, by a step of about 0.16 eV for each such atom, so HSE06-D3(BJ)'s values are less sure."]}}, "SiO₂": "It wasn't calculated, since this layer isn't shown to stay at any of these temperatures, by any of the methods."}, "comparison": {"about": "These are calculated steps on ideal slabs, and no forecast of whether or where a film grows, even where the methods agree. A rule that we built on such steps called 22 of 50 published cases of selective deposition rightly (44%), where always saying “no selectivity” gets 25. What follows comes from the same states as the rates above. The precursor's uptake is how often an empty site gains it for at least a second. Where the bound molecule stays that long, every collision is assumed to count, less any that a calculated saddle before that state turns back. Otherwise it's the collisions times the chance of its likeliest reaction that leaves its central atom there. It has a range where a product can fall back or carry that atom off, or where the whole molecule, if it ignored its neighbours, would fill most sites but leaves within a second, as the further step that uses that state up takes a second or no time. Where r²SCAN+rVV10 has a by-product leave within that second, its calculated exit is the further step, and gives no range. By our own criterion the inhibitor stays where a lone molecule takes the layer's form within 100 s at 100 Pa, and then can't return to the gas within a second. A form that loses an H to a metal, or an acidic one to a bare metallic nitride's N or a metal's adsorbed O (whose hop to the metal is assumed), stays instead unless it's over 0.2 eV uphill in free energy, with that H adsorbed or gone as H₂ at 0.1 Pa, and always where we lack the H's energy. The layer is then taken to be complete, unless heat removes one of its molecules, or takes one over the top of a scission on a metal (other than a β hydrogen's), within a second, which may only thin it, and the precursor then has no rate. Nor has it where a form that wouldn't last crosses such a top, or loses one of two fragments other than H, sooner than it returns to the gas. Otherwise, where no form stays the surface is taken to be clean, though a few molecules may still break there, and where only another form does, whose layer wasn't calculated, the precursor has no rate. A layer is full by our own cut-off on what a further molecule gains, and a missing molecule's site is as it was before the inhibitor came. Further bonds, cross-links and reactions of a molecule's leftover ligands are left out, and only a few sorts of loss were searched. A form that has given off a by-product is assumed not to return, though on a hydroxylated oxide it might, by taking a neighbouring OH's proton.", "the_inhibitor's_fate": {"oxidised Cu": {"r²SCAN+rVV10": ["stays", "stays", "stays"], "rev-vdW-DF2": ["stays", "stays", "is thinned by heat"], "optB88-vdW": ["stays", "stays", "stays"], "HSE06-D3(BJ)": ["stays", "stays", "stays"]}, "SiO₂": {"r²SCAN+rVV10": ["reacts too slowly to stay", "reacts too slowly to stay", "reacts too slowly to stay"], "rev-vdW-DF2": ["reacts too slowly to stay", "reacts too slowly to stay", "reacts too slowly to stay"], "optB88-vdW": ["reacts too slowly to stay", "reacts too slowly to stay", "reacts too slowly to stay"], "HSE06-D3(BJ)": ["reacts too slowly to stay", "reacts too slowly to stay", "reacts too slowly to stay"], "ωB97M-V": ["reacts too slowly to stay", "reacts too slowly to stay", "reacts too slowly to stay"]}}, "log10_of_the_precursor's_uptake_on_oxidised Cu_over_that_on_SiO₂": {"without the inhibitor": {"r²SCAN+rVV10": [1.0, 1.8, 2.2], "rev-vdW-DF2": [2.0, 2.5, 2.8], "optB88-vdW": [0.0, 0.4, 1.0], "HSE06-D3(BJ)": [0.3, 1.1, 1.6], "spread": [2.0, 2.1, 1.8]}}, "at_400_C": {"the inhibitor": "By r²SCAN+rVV10, on oxidised Cu the inhibitor stays, and on SiO₂ it reacts too slowly to stay. On SiO₂ the inhibitor would react in about 10^3.9 s, so a longer dose or a slightly lower barrier would leave some of it. On SiO₂ the inhibitor's own barrier is rough, as its top is no saddle.", "without the inhibitor": "By r²SCAN+rVV10, on oxidised Cu the precursor binds by 2.9 eV and stays, and is assumed to be taken up at every collision, which is an upper limit, as any barrier on its way in is left out. On oxidised Cu the face has to rearrange to reach its bound state. On SiO₂ the precursor is taken up by reacting (O–H* + MoCl₅ → O–MoCl₄* + HCl), at about 10^2 s⁻¹. On SiO₂ that reaction may have an easier way than the one that is given, so the rate may be too low. Its calculated uptake is at least tenfold faster on oxidised Cu by r²SCAN+rVV10, rev-vdW-DF2 and HSE06-D3(BJ), but within tenfold on the two by optB88-vdW. It's over 1 s⁻¹ on both by all 4 methods."}}}